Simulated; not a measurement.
{"formula": "Sc2Si2O7", "space_group": "C2/m", "property": "point defect", "of": {"defect": "Zr on Sc's site"}, "method": {"name": "r²SCAN supercell at one k-point, searched from several starting structures in PBEsol, relaxed in VASP, given its energies by single points in our DFT code, corrected for its size, and set against HSE06's band edges", "program": "VASP 6.6.1 for the supercells' structures, with our DFT code for their energies, our DFT code for the band edges and the permittivity, and pydefect 0.10.1 for the correction", "known_error": "Twenty donors' levels were 0.15 eV from measured ones on average, but the seven deeper than 0.1 eV were 0.4 off and the worst 1.4; formation energies were 0.5 eV off for Schottky and Frenkel pairs, nearly all in halides, and a like calculation of neutral oxygen vacancies was 0.8 eV off. All those tests but the oxygen vacancies' had VASP's energies for the supercells, and not our DFT code's. The cells weren't relaxed again in our DFT code, which would usually change the energies only slightly. A capture's relaxation and emission peak are more sensitive to that."}, "notes": ["Charges from +1 to −1 were calculated, in a supercell of 88 atoms whose images lie 10.2 Å apart. There, at one mean-value k-point, away from Γ, VASP relaxed nine defect structures with PBEsol, and then, with r²SCAN, the best at each charge that the defect held. A relaxation stops, often at its first step in the second functional, once it is predicted to gain under 4 meV more in the first or 8 meV in the second, and that gain is counted. One that runs out of steps may have up to 50 meV left. The size correction (after Kumagai and Oba) uses a static permittivity of 8.6 to 11.3 by axis.", "The remaining notes are on the crystal's structure and ground state.", "The gap in r²SCAN is typically 20 to 30% too narrow, by our tests."], "caution": "Some of these results are doubtful; see the notes after them.", "structure": {"cell": {"a": 6.514, "b": 8.5, "c": 4.688, "beta": 102.81}, "sites": [["Sc", "4g", 0, 0.3097, 0], ["Si", "4i", 0.2239, 0, 0.408], ["O", "2c", 0, 0, 0.5], ["O", "4i", 0.3939, 0, 0.7204], ["O", "8j", 0.2359, 0.1575, 0.2131]], "relaxed_in": "r²SCAN", "starting_structure": "a measured one from the Crystallography Open Database"}, "values": {"host_band_gap_eV": 6.39, "stable_charges": [1, 0], "further_charges_may_be_stable": true, "transition_levels": [{"charges": "+1/0", "above_valence_band_eV": 5.3, "below_conduction_band_eV": 1.09}], "formation_energy_with_fermi_level_at_valence_band_top_eV": {"+1": -3.82, "0": 1.48}, "formation_energy_with_fermi_level_in_mid_gap_eV": -0.62, "growth_for_these_energies": {"favours_the_defect": "most", "chemical_potentials_from_elements_at_0_K_eV": {"Zr": -1.97, "Sc": -2.68}, "in_equilibrium_with": ["solid Sc₂O₃ from the Materials Project", "solid ZrSi₂ from the Materials Project", "solid ZrSiO₄ from the Materials Project"]}, "unpaired_electrons": {"+1": 0, "0": 1}, "capture_of_a_carrier": {"charge_before": 0, "captures": "hole", "zero_phonon_line_eV": 5.3, "relaxation_energy_eV": 0.85, "mean_phonon_energy_meV": 88, "huang_rhys_factor": 9.6, "classical_barrier_to_nonradiative_capture_eV": 5.84, "emission_peak_if_radiative_eV": 4.45, "emission_width_at_300_K_eV": 0.67}}, "ground_state": {"method": "r²SCAN", "program": "our DFT code", "energy_above_hull_meV_per_atom": 0, "magnetic_order": "none"}, "notes_on_the_results": {"notes": ["Aligned by the mean electrostatic potential, HSE06's valence-band top lies 0.80 eV below r²SCAN's, and its conduction-band bottom 0.61 eV above r²SCAN's, whose gap is 4.98 eV with the supercell's settings. Unless it is said below, a deep level stays put while those edges move, so its depth changes by that edge's shift.", "The formation energies and levels are from single points in our DFT code with r²SCAN, at the same k-point, on the structures that VASP relaxed: the perfect cell's and the defect's at charges of +1, 0 and −1. The elements' energies are our DFT code's too, as the chemical potentials are. The structures, the spins, the orbitals that decide which states count and the relaxation that follows a capture are VASP's. So are r²SCAN's own gap and band edges above, and the energy by which the perfect crystal traps a carrier, which therefore compares only roughly with the energies here.", "At a charge of +1, it has 6 O at 2.07 to 2.17 Å, where Sc had 6 O at 2.09 to 2.19 Å. At a charge of 0, with one unpaired electron and 73% of the atoms' spin on one Zr, it has 6 O at 2.13 to 2.21 Å, where Sc had 6 O at 2.09 to 2.19 Å.", "At a charge of 0 the defect can capture a hole from the valence-band top, which frees 5.30 eV. The atoms then move, by 1.1 amu^½ Å in mass-weighted distance, and give 0.85 eV to phonons, so the emission peaks at 4.45 eV. Of that relaxation, 0.38 eV is the correction for the cell's size, mostly for the ions' polarisation beyond it. The motion and its forces are only those within the cell. By the forces that set off that motion, the phonons' mean energy is 88 meV, and so the Huang–Rhys factor is 9.6. That makes the band 0.64 eV wide at half its height in the cold, and 0.67 eV at 300 K. The two states' parabolas cross 5.8 eV up, which is the classical barrier to capture without light. Any error in HSE06's gap passes into these energies. Stiff modes rule the phonons' mean energy, so the Huang–Rhys factor is a lower bound. The hole is taken from its band's edge, though by this method it first traps itself in this crystal, by 0.85 eV, which would lower the zero-phonon line by as much. In our tests in GaN, this method's emission peaks were 0.15 to 0.9 eV too low.", "Where Zr has a partly filled d or f shell, its levels are less sure, since r²SCAN misplaces such a shell. At a charge of −1 the extra electrons spread widely from each of the search's usual starting structures that settled in PBEsol, whose conduction band lies too low. So four distorted starting structures were relaxed again at a k-point where that band lies 0.24 eV higher. None gave a settled structure with those electrons localised in the gap. A DX centre isn't ruled out.", "With the Fermi level at the valence-band top, the formation energy is 8.92 eV at a charge of −1. By these runs that charge is never stable, and in a larger cell the defect may not keep it.", "O₂ is taken as no richer than at 1000 K and 1 bar, and all else is at 0 K. With the Fermi level less than 3.82 eV above the valence-band top its energy is below zero, so it would form until it had pushed the Fermi level back.", "Only the nearest neighbours are listed, so longer bonds may be left out. HSE06 often makes so wide a gap too narrow, by a few tenths of an eV or, in the widest, by over 2 eV, so levels may lie further from one edge or both than is given, and one just inside the true gap may be missed. The edges' error also passes into the formation energies of charged states, and of those with a shallow or localised carrier."]}, "run_times": {"this_property": ["Our DFT code, r²SCAN single point, 5 runs: from 6 s (11 atoms, 80 k-points) to 1.8 min (88 atoms, 1 k-point, spin-polarised) on 4 vCPUs, summing to 3.8 min.", "Our DFT code, HSE06 single point with band energies (11 atoms, 48 k-points, bands at 2 k-points): 16 s on 16 vCPUs (AMD EPYC).", "Our DFT code, r²SCAN single point with band energies (11 atoms, 144 k-points, bands at 4 k-points): 8 s on 4 vCPUs (AMD EPYC).", "Our DFT code, r²SCAN DFPT Γ-point phonons, permittivity and Born charges with their ground state (11 atoms, 80 k-points, further k-points of its own for the field's response): 67 s on 16 vCPUs (Intel Xeon).", "pydefect, finite-size charge corrections, 11 runs: 2 to 4 s each on 4 vCPUs (AMD EPYC), summing to 33 s.", "Its runs, timed or not, include those on the perfect crystal, and any on an element, but not those behind its hull of competing phases."]}}